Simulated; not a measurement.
{"formula": "AcPS", "space_group": "Pnma", "property": "relaxed structure and formation energy", "method": {"name": "r²SCAN+rVV10", "program": "dft", "known_error": "On compounds with a large volume per atom in our tests, it missed measured formation enthalpies by 0.06 eV per atom and volumes by 1.7% on average."}, "notes": ["A learned potential took the relaxation's first steps, and DFT finished it. No distortion of lower symmetry was looked for, except any that an order of spins or orbitals brings, so the crystal may be unstable against one.", "The values with spin–orbit coupling rest on a further run, with no atom moved. All the others leave it out.", "The hull is built from a list of measured and predicted phases of these elements, in the same method. Most of those were relaxed by a learned potential and then loosely by DFT, which in a few left the potential's cell as it was.", "A label such as Ac1 counts that element's sites, in the structure's order.", "The formation energy is relative to fcc Ac, black P (measured enthalpies usually start from red P or else from white P, which lies higher) and orthorhombic S₈.", "Our list of phases has no other structure of this formula, so none was compared.", "Actinium has no stable isotope, so this crystal is radioactive."], "caution": "Some of these results are doubtful; see the notes after them.", "values": {"formation_energy_eV_per_atom": -1.905, "energy_above_hull_meV_per_atom": 0, "cohesive_energy_eV_per_atom": 5.39, "band_gap_eV": 0.56, "gap_is_direct": false, "least_direct_gap_eV": 0.78, "density_g_per_cm3": 6.34, "volume_Å3_per_atom": 25.33, "magnetic_order": "none", "formation_energy_with_spin_orbit_eV_per_atom": -1.9, "band_gap_with_spin_orbit_eV": 0.57, "least_direct_gap_with_spin_orbit_eV": 0.78, "dimensions_of_bonding": 3, "is_polar": false, "nearest_neighbours_Å": {"P–P": 2.24, "Ac–S": 2.98}, "neighbours": {"Ac1": "5 S at 3.00 to 3.13 Å and 4 P (2 at 3.37 and 2 at 3.43 Å)", "Ac2": "5 S (3 at 2.98, 1 at 3.02 and 1 at 3.03 Å) and 4 P (2 at 3.10 and 2 at 3.37 Å)", "P": "2 P at 2.24 and 2.28 Å (106° apart) and 4 Ac (1 at 3.10, 2 at 3.37 and 1 at 3.43 Å)", "S1": "5 Ac at 2.98 to 3.13 Å", "S2": "5 Ac at 2.98 to 3.03 Å"}, "lowest_mixture_of_other_formulas": [{"formula": "Ac3PS3", "space_group": "P2_13", "share_of_atoms": 0.518, "formation_energy_eV_per_atom": -2.353, "structure_is_by_analogy": true}, {"formula": "AcP7", "space_group": "P2_1/c", "share_of_atoms": 0.296, "formation_energy_eV_per_atom": -0.552, "structure_is_by_analogy": true}, {"formula": "Ac2S3", "space_group": "Pnma", "share_of_atoms": 0.185, "formation_energy_eV_per_atom": -2.557, "structure_is_by_analogy": true}], "energy_above_that_mixture_meV_per_atom": -48}, "structure": {"cell": {"a": 5.912, "b": 5.791, "c": 17.754}, "sites": [["Ac", "4c", 0.0204, 0.25, 0.1356], ["Ac", "4c", 0.4778, 0.25, 0.8496], ["P", "8d", 0.1821, 0.0534, 0.5027], ["S", "4c", 0.0178, 0.25, 0.3098], ["S", "4c", 0.4821, 0.25, 0.6795]], "relaxed_in": "r²SCAN+rVV10", "before_relaxation": {"source": "a calculated one from the Alexandria database", "space_group": "Pnma", "cell": {"a": 5.933, "b": 5.81, "c": 17.811}, "sites": [["Ac", "4c", 0.0187, 0.25, 0.1365], ["Ac", "4c", 0.4796, 0.25, 0.8499], ["P", "8d", 0.1822, 0.0533, 0.5026], ["S", "4c", 0.0161, 0.25, 0.3102], ["S", "4c", 0.4839, 0.25, 0.6793]]}}, "notes_on_the_results": {"notes": ["With a gap as narrow as this crystal's, r²SCAN+rVV10 can put the wrong valley lowest, as it does in Ge.", "Through its 4 P and 5 S, each Ac shares faces with 4 Ac, edges with 8 Ac, and corners with 4 Ac.", "The relaxed crystal is itself among the listed phases, one built by analogy with a form of LaPS.", "No moments survive from a start with parallel spins.", "The band gap is indirect, from a point near k = (0.48, 0, 0) to Γ. The least direct gap lies at a point near k = (0.49, 0, 0). Here k is in the reciprocal axes of the conventional cell.", "At its size, the gap in r²SCAN+rVV10 is typically 20 to 40% too narrow, by our tests, and can be under half the real one."]}, "run_times": {"relaxation_and_ground_state": ["The learned potential PET-MAD, first guess at the structure, which DFT may not use (24 atoms): 11 s on 4 vCPUs (AMD EPYC).", "r²SCAN+rVV10 single point, 3 runs (24 atoms): from 28 s (80 k-points) to 67 s (18 k-points, spin-polarised) on 16 vCPUs (Intel Xeon), summing to 2.2 min.", "r²SCAN+rVV10 single point (24 atoms, 18 k-points): 33 s on 4 vCPUs (Intel Xeon).", "r²SCAN+rVV10 relaxation (24 atoms, 32 k-points, 6 steps): 2.2 min on 16 vCPUs (Intel Xeon).", "r²SCAN+rVV10 single point with band energies, 6 runs (24 atoms, 36 k-points): from 23 s (bands at 7 k-points) to 98 s (bands at 69 k-points) on 16 vCPUs (Intel Xeon), summing to 4.5 min.", "r²SCAN+rVV10+SOC single point with band energies (24 atoms, 18 k-points, bands at 13 k-points): 5.3 min on 16 vCPUs (Intel Xeon).", "Together these used 3.9 vCPU-hours."]}}